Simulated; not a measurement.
{"formula": "Lu2MgWO6", "space_group": "P1", "property": "magnetic ground state among collinear orders", "method": {"name": "r²SCAN+U (U = 3 eV on W)", "program": "dft", "known_error": "On oxides and halides with a U in our tests, it told rightly whether a magnet has a net moment or is an antiferromagnet in 158 of 184, missed measured ordered moments by 0.3 μB on average, and gave an order to 10 of 11 that really have none. Its competing phases and elements may have used any of our builds. Put on one zero, their energies agreed within 0.13 meV per atom in nine of ten, but about one magnetic run in fifty ended in another state."}, "notes": ["The moments are spins alone, and a site's is that within a sphere whose radius is about 0.4 of its atom's shortest bond. That holds only a third to three quarters of a 4d or 5d ion's spin.", "A label such as O2 counts that element's sites, in the structure's order.", "The values with spin–orbit coupling rest on a further run, with no atom moved and the spins started along c. All the others leave it out.", "The gap in r²SCAN+U may be too narrow, but a U on Mo or W can also open a gap in a crystal that is really a metal.", "The magnetic orders were compared without spin–orbit coupling, which is strong on W, and can change which is lowest."], "caution": "Some of these results are doubtful; see the notes after them.", "values": {"magnetic_order": "antiferromagnetic", "kind_of_order_is_decided_in_this_method": true, "net_moment_μB_per_formula_unit": 0.0, "site_moments_μB": {"W": [0.88, -0.88], "O2": [0.04, -0.04], "O3": [0.03, -0.03], "O4": [0.04, -0.04]}, "with_spin_orbit": {"sizes_of_spin_moments_μB": {"W": 0.87}}, "without_it_on_the_same_k_points": {"sizes_of_spin_moments_μB": {"W": 0.88}}, "list_of_orders": [{"order": "the ground state's order (spins opposed in none of the W–W pairs at 5.36 Å, none at 5.45 Å and all at 5.47 Å)", "energy_meV_per_magnetic_atom": -1.2}, {"order": "spins opposed in none of the W–W pairs at 5.36 Å, all at 5.45 Å and all at 5.47 Å", "energy_meV_per_magnetic_atom": -0.9}, {"order": "spins opposed in all of the W–W pairs at 5.36 Å, all at 5.45 Å and all at 5.47 Å", "energy_meV_per_magnetic_atom": -0.8}, {"order": "spins opposed in none of the W–W pairs at 5.36 Å, all at 5.45 Å and none at 5.47 Å", "energy_meV_per_magnetic_atom": -0.5}, {"order": "parallel spins", "energy_meV_per_magnetic_atom": 0}]}, "structure": {"cell": {"a": 5.357, "b": 5.453, "c": 5.471, "alpha": 60.96, "beta": 61.77, "gamma": 89.21}, "sites": [["Lu", "1a", 0, 0, 0], ["Lu", "1a", 0.4187, 0.499, 0.0121], ["Mg", "1a", 0.2222, 0.7817, 0.4931], ["W", "1a", 0.7095, 0.2842, 0.5019], ["O", "1a", 0.0269, 0.1014, 0.3595], ["O", "1a", 0.0556, 0.6065, 0.3412], ["O", "1a", 0.3501, 0.4258, 0.6793], ["O", "1a", 0.3953, 0.9311, 0.6653], ["O", "1a", 0.6062, 0.0906, 0.9837], ["O", "1a", 0.8017, 0.5742, 0.0392]], "relaxed_in": "r²SCAN+U (U = 3 eV on W)", "starting_structure": "a calculated one from the Alexandria database"}, "ground_state": {"method": "r²SCAN+U", "program": "dft", "energy_above_hull_meV_per_atom": 152}, "notes_on_the_results": {"notes": ["By their coarse meshes of k-points, the list's energies can be several meV off.", "The lowest calculated mixture of competing phases rests on the fitted energy of W, with which that metal's compounds are usually off by 0.1 eV for each of its atoms, and seldom by over 0.3. Alloys and other metal-rich compounds of W are left out in r²SCAN+U, and one of them might lower the mixture.", "Spins are parallel out to 5.45 Å, and opposed in all of the W–W pairs at 5.47 Å and in all at 5.54 Å. The spins form alternating (001) layers, 4.0 Å apart.", "This is the lowest state found from nine collinear starts. The list's distances and energies, per W, are from rougher runs with fewer k-points, on the structure relaxed from parallel spins. With the two compared states relaxed and with the full k-points, this state lies 1.3 meV per W below parallel spins. The list leaves out further states, from −0.1 up.", "The electrons with a U may settle in several states, and this is the lowest that a search found in this cell."]}}